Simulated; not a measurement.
{"formula": "BaCrC", "space_group": "P4/nmm", "property": "relaxed structure and formation energy", "method": {"name": "r²SCAN+rVV10", "program": "dft", "known_error": "On layered crystals in our tests, it missed measured formation enthalpies by 0.08 eV per atom and volumes by 1.9% on average. Its competing phases and elements may have used any of our builds. Put on one zero, their energies agreed within 0.13 meV per atom in nine of ten, but about one magnetic run in fifty ended in another state."}, "notes": ["A learned potential took the relaxation's first steps, and DFT finished it. No distortion of lower symmetry was looked for, except any that an order of spins or orbitals brings, so the crystal may be unstable against one.", "The hull is built from a list of measured and predicted phases of these elements, in the same method. Most of those were relaxed by a learned potential and then loosely by DFT, which in a few left the potential's cell as it was.", "In our tests the cohesive energies of 22 transition metals missed by 0.4 eV per atom on average, and a compound carries its elements' errors in proportion.", "The states at the Fermi level are averaged over about 0.1 eV.", "The formation energy is relative to bcc Ba, antiferromagnetic bcc Cr and graphite.", "Our list of phases has no other structure of this formula, so none was compared.", "r²SCAN puts the magnetic metals Cr, Fe and Co too low in energy beside many of their compounds, so one that has been made can seem unstable, most of all where that element is among its competing phases. In our tests, the formation energies of CoSb, Co₂P, Zr₂Co, HfCo₂, FeGe, FeSi and Cr₃Si lay about 0.1 to 0.2 eV per atom above measured ones, but those of Pt's alloys with Cr or Fe (CrPt₃, FePt, FePt₃ and Fe₃Pt) lay about as far below.", "r²SCAN+rVV10 can give a metal moments that are too large, or that the real one lacks, and can choose the wrong order."], "values": {"formation_energy_eV_per_atom": 0.03, "energy_above_hull_meV_per_atom": 111, "cohesive_energy_eV_per_atom": 4.53, "band_gap_eV": 0.0, "states_at_fermi_level_per_eV_per_atom": 0.44, "unenhanced_sommerfeld_coefficient_mJ_per_K2_per_mol_of_atoms": 1.03, "density_g_per_cm3": 5.03, "volume_Å3_per_atom": 22.16, "magnetic_order": "antiferromagnetic", "kind_of_order_is_decided_in_this_method": true, "net_moment_μB_per_formula_unit": 0.0, "dimensions_of_bonding": 2, "is_polar": false, "nearest_neighbours_Å": {"Cr–C": 2.02, "Ba–C": 3.31}, "neighbours": {"Ba": "4 C at 3.31 Å and 4 Cr at 3.34 Å [1 more C at 3.54 Å]", "Cr": "4 C at 2.02 Å, 4 Cr at 2.64 Å and 4 Ba at 3.34 Å", "C": "4 Cr at 2.02 Å and 4 Ba at 3.31 Å [CCr₄Ba₄ square antiprism]"}, "shortest_distances_of_other_pairs_Å": {"Ba–Ba": 3.74}, "lowest_mixture_of_other_formulas": [{"formula": "Ba2C3", "space_group": "C2/m", "share_of_atoms": 0.556, "formation_energy_eV_per_atom": -0.144, "structure_is_from": "our own calculations"}, {"formula": "Cr", "share_of_atoms": 0.333}, {"formula": "Ba", "share_of_atoms": 0.111}], "energy_above_that_mixture_meV_per_atom": 111}, "structure": {"origin_choice": 2, "cell": {"a": 3.739, "c": 9.508}, "sites": [["Ba", "2c", 0.25, 0.25, 0.2908], ["Cr", "2a", 0.75, 0.25, 0], ["C", "2c", 0.25, 0.25, 0.9188]], "relaxed_in": "r²SCAN+rVV10", "before_relaxation": {"source": "a guess, made by putting other elements into a known structure and scaling its cell", "space_group": "P4/nmm", "origin_choice": 2, "cell": {"a": 3.772, "c": 9.344}, "sites": [["Ba", "2c", 0.25, 0.25, 0.2891], ["Cr", "2a", 0.75, 0.25, 0], ["C", "2c", 0.25, 0.25, 0.9082]]}}, "notes_on_the_results": {"notes": ["Through its 4 C, Ba shares edges with 4 Ba and 4 Cr, and corners with 4 Ba (Ba–C–Ba 106°) and 8 Cr. Through its 4 C, Cr shares edges with 4 Ba and 4 Cr, and corners with 8 Ba and 4 Cr (Cr–C–Cr 135°).", "The strongest bonds, judged by their lengths, form layers, and the shortest contact between those is Ba–Ba at 4.78 Å."]}, "run_times": {"relaxation_and_ground_state": ["The learned potential PET-OMat, first guess at the structure, which DFT may not use (6 atoms): 9 s on 4 vCPUs (AMD EPYC).", "r²SCAN+rVV10 single point, 9 runs: from 7 s (6 atoms, 256 k-points, light settings) to 18 s (6 atoms, 256 k-points, spin-polarised, light settings) on 4 vCPUs (AMD EPYC), summing to 2.0 min.", "r²SCAN+rVV10 single point, 8 runs (spin-polarised, light settings): from 7 s (12 atoms, 128 k-points) to 17 s (24 atoms, 64 k-points) on 16 vCPUs (AMD EPYC), summing to 92 s.", "r²SCAN+rVV10 relaxation, 8 runs (spin-polarised): from 11 s (6 atoms, 294 k-points, 6 steps) to 89 s (12 atoms, 140 k-points, 18 steps) on 16 vCPUs (AMD EPYC), summing to 4.5 min.", "r²SCAN+rVV10 single point with band energies (12 atoms, 507 k-points, bands at 100 k-points, spin-polarised): 24 s on 16 vCPUs (AMD EPYC).", "Together these used 1.9 vCPU-hours."]}}